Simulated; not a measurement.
{"formula": "HfVF6", "space_group": "C2/m", "property": "surface energy and band edges", "of": {"face": "(1 1 -1)", "termination": "half a plane of F, with F at 1.76 Å, HfVF2 at 1.99 Å, F at 2.21 Å, 2 F at 4.01 Å and F at 5.81 Å beneath it as cut"}, "method": {"name": "r²SCAN+U (U = 1 eV on V) on a slab, with HSE06 for the band edges that are marked so", "program": "dft", "known_error": "Magnets with a gap are untested, and on ten faces of other crystals ionisation energies were on average 0.8 eV too low in r²SCAN and 0.4 eV off in HSE06, and up to 1.7 and 1.1 too low. No slab in those tests had a U."}, "notes": ["The slab was started in the crystal's magnetic order, and no other was tried at the face.", "The band edges are the crystal's own, and leave out the face's states in the gap.", "The moments are sizes, for each element's outermost atoms, however deep those lie. Each is within a sphere whose radius is about 0.4 of its atom's shortest bond, so a change in that bond at the face changes the value by that alone.", "The cut leaves half of one plane on each side, and a face that ends in a whole plane can have very different values.", "The cut breaks 6.1 V–F (2.07 Å) bonds per nm², for the two new faces together.", "With a U, the d or f electrons at a face may have several states, and no other was sought.", "The slab is bare and stoichiometric. A learned potential (PET-OMat) chose its cut and starting positions, from which r²SCAN+U relaxed it, with its middle held. A reconstruction may have been missed.", "The values leave out spin–orbit coupling.", "The remaining notes are on the crystal's structure and ground state.", "In our tests on five chlorides and bromides, the gap in r²SCAN with a U was up to 1.5 eV too narrow. We have tested no fluoride, whose gap may be several eV too narrow.", "r²SCAN+U can choose the wrong magnetic order, or give one to a crystal that really has none."], "structure": {"cell": {"a": 9.853, "b": 5.761, "c": 5.687, "beta": 125.25}, "sites": [["Hf", "2a", 0, 0, 0], ["V", "2d", 0, 0.5, 0.5], ["F", "4i", 0.2454, 0, 0.1891], ["F", "8j", 0.0281, 0.2454, 0.2737]], "relaxed_in": "r²SCAN+U (U = 1 eV on V)", "starting_structure": "a calculated one from the Alexandria database", "slab": {"atoms": 48, "thickness_A": 24.3, "surface_cell": {"a": 5.71, "b": 5.71, "gamma": 89.7}}}, "values": {"surface_energy_J_per_m2": 0.47, "ionisation_energy_eV": 5.33, "electron_affinity_eV": 2.21, "ionisation_energy_hse06_eV": 5.98, "electron_affinity_hse06_eV": 1.97, "gap_at_face_eV": 2.49, "empty_surface_states_below_conduction_bottom_eV": 0.63, "tensile_surface_stress_averaged_over_directions_N_per_m": 0.0, "outer_atoms_move_out_from_slab_middle_A": {"F": -0.02}, "moment_within_spheres_of_topmost_atoms_μB": {"V": 2.24}, "their_moment_within_spheres_in_the_crystal_μB": {"V": 2.28}}, "ground_state": {"method": "r²SCAN+U", "program": "dft", "energy_above_hull_meV_per_atom": 0, "magnetic_order": "antiferromagnetic"}, "run_times": {"this_property": ["The learned potential PET-OMat, first guess at the structure, which DFT may not use (16 atoms): 12 s on 4 vCPUs (AMD EPYC).", "The learned potential PET-OMat, screening and relaxations of candidate slabs, 3 runs (at most 96 atoms): from 3.0 min (1 face) to 9.4 min (12 faces) on 16 vCPUs (AMD EPYC), summing to 17 min.", "r²SCAN+U relaxation in a fixed cell, 5 runs (spin-polarised, cell with vacuum): from 56 s (32 atoms, 9 k-points, 5 steps) to 2.2 min (80 atoms, 4 k-points, 6 steps) on 16 vCPUs (Intel Xeon), summing to 7.7 min.", "r²SCAN+U single point, 10 runs (spin-polarised): from 4 s (16 atoms, 54 k-points) to 2.6 min (48 atoms, 12 k-points, cell with vacuum) on 16 vCPUs, summing to 8.1 min.", "r²SCAN+U single point with band energies, 3 runs (spin-polarised): from 9 s (16 atoms, 36 k-points, bands at 1 k-point) to 2.5 min (80 atoms, 9 k-points, bands at 20 k-points, cell with vacuum) on 16 vCPUs, summing to 4.4 min.", "r²SCAN+U single point with band energies (16 atoms, 24 k-points, bands at 1 k-point, spin-polarised): 20 s on 4 vCPUs (Intel Xeon).", "HSE06 single point with band energies (16 atoms, 24 k-points, bands at 2 k-points, spin-polarised): 26 s on 16 vCPUs (Intel Xeon).", "HSE06 single point, 2 runs (spin-polarised, cell with vacuum): 3.2 min (32 atoms, 9 k-points) and 3.2 min (48 atoms, 4 k-points) on 16 vCPUs (Intel Xeon).", "Together these used 12 vCPU-hours.", "These runs were for 3 cuts of its faces together."]}}